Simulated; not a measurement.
{"formula": "MnRh4Ir", "space_group": "Cmmm", "property": "magnetic moments under pressure", "method": {"name": "r²SCAN, from cells of slightly less and more volume with the shape and atoms relaxed, at 0 K", "program": "dft", "known_error": "In our tests of r²SCAN on three strongly magnetic metals, the net moment's fall with pressure was within 12% of the measured one in two of them, but three times too small in YFe₂, and in 29 crystals whose d ln m/d ln V was 1 or more, another meta-GGA found no magnetic order in half, and typically differed by a factor of two in the rest."}, "notes": ["The values leave out spin–orbit coupling.", "The remaining notes are on the crystal's structure and ground state.", "r²SCAN can give a metal moments that are too large, or that the real one lacks, and can choose the wrong order."], "values": {"log_moment_slope_with_log_volume": 1.53, "hydrostatic_bulk_modulus_GPa": 250}, "structure": {"cell": {"a": 3.799, "b": 11.443, "c": 3.793}, "sites": [["Mn", "2a", 0, 0, 0], ["Rh", "4i", 0, 0.3331, 0], ["Rh", "4j", 0, 0.1653, 0.5], ["Ir", "2c", 0.5, 0, 0.5]], "relaxed_in": "r²SCAN", "starting_structure": "a calculated one from the Alexandria database"}, "ground_state": {"method": "r²SCAN", "program": "dft", "energy_above_hull_meV_per_atom": 14, "magnetic_order": "ferromagnetic"}, "notes_on_the_results": {"notes": ["With 2% less and more volume (steps of 0.02 in ln V), and the shape and atoms relaxed, in the same magnetic order, the pressure changes by +5.26 and −4.75 GPa, which is a bulk modulus of 250 GPa. Each 1% of volume changes a by 0.33%, b by 0.35% and c by 0.33%.", "The integral of the spin density's size, which is 0.90 μB per atom, changes by −3.07% when squeezed and by +3.06% when stretched, so d ln m/d ln V is 1.53. The net moment changes by −0.004 and −0.003 μB per formula unit."]}, "run_times": {"this_property": ["r²SCAN relaxation in a fixed cell, 6 runs (6 atoms, 972 k-points, spin-polarised): from 16 s (2 steps) to 48 s (3 steps) on 16 vCPUs, summing to 2.8 min."]}}